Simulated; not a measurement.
{"formula": "Sc6InSn", "space_group": "P4/mmm", "property": "a calculation that gave no result", "of": {"calculation": "magnetocrystalline anisotropy", "settings": {"functional": "r2SCAN", "self-consistent": false}}, "method": {"name": "magnetocrystalline anisotropy, for the crystal as relaxed in r²SCAN", "program": "dft"}, "notes": ["The remaining notes are on the crystal's structure and ground state.", "r²SCAN can give a metal moments that are too large, or that the real one lacks, and can choose the wrong order."], "structure": {"cell": {"a": 4.521, "c": 9.035}, "sites": [["Sc", "1a", 0, 0, 0], ["Sc", "1b", 0, 0, 0.5], ["Sc", "4i", 0, 0.5, 0.2496], ["In", "1c", 0.5, 0.5, 0], ["Sn", "1d", 0.5, 0.5, 0.5]], "relaxed_in": "r²SCAN", "starting_structure": "a calculated one from the Alexandria database"}, "ground_state": {"method": "r²SCAN", "program": "dft", "energy_above_hull_meV_per_atom": 14, "magnetic_order": "ferromagnetic"}, "notes_on_the_results": {"notes": ["The anisotropy is not settled, since the spins' response to spin–orbit coupling could not be solved."]}, "run_times": {"this_calculation": ["r²SCAN single point with force-theorem magnetic anisotropy, stopped by an error (8 atoms, 216 k-points, spin-polarised): 24 s on 16 vCPUs (AMD EPYC)."]}}